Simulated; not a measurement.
{"formula": "Ni4Ge3Si", "space_group": "Pm", "property": "surface energy and work function", "of": {"face": "(1 0 0)", "terminations": ["Ge, with Ni at 1.00 Å beneath it as cut", "Ge, with 2 Ni at 1.01 Å beneath it as cut"]}, "method": {"name": "r²SCAN on a slab", "program": "dft", "known_error": "In our r²SCAN tests, work functions were 0.2 eV too low on average and up to 0.7 (37 faces of 16 crystals), and five elements' mean surface energies within 21% of measurement; compounds' are untested."}, "notes": ["The slab has no spin, so any moment that Ni would take up at the face is left out.", "The surface stress is rough: in our test on one face of a metal, it went from 0.8 to 1.9 N/m with the mesh and the thickness.", "The cut breaks 30.6 Ni–Ge (2.32 to 2.45 Å) and 10.2 Ni–Ni (2.77 to 2.81 Å) bonds per nm², for the two new faces together.", "The slab's two sides differ, so its energy and stress are their means, and any pair of numbers is in the order of the terminations.", "The slab is bare and stoichiometric. A learned potential (PET-OMat) chose its cut and starting positions, from which r²SCAN relaxed it, with its middle held. A reconstruction may have been missed, and no other thickness was tried."], "structure": {"cell": {"a": 5.279, "b": 3.407, "c": 5.758, "beta": 90.02}, "sites": [["Ni", "1a", 0, 0, 0], ["Ni", "1a", 0.4822, 0, 0.1147], ["Ni", "1b", 0.0057, 0.5, 0.6059], ["Ni", "1b", 0.4982, 0.5, 0.4858], ["Ge", "1a", 0.3107, 0, 0.7153], ["Ge", "1a", 0.811, 0, 0.3833], ["Ge", "1b", 0.6883, 0.5, 0.8887], ["Si", "1b", 0.1854, 0.5, 0.2183]], "relaxed_in": "r²SCAN", "starting_structure": "a calculated one from the Open Quantum Materials Database", "slab": {"atoms": 24, "thickness_A": 15.8, "surface_cell": {"a": 3.41, "b": 5.76, "gamma": 90.0}}}, "values": {"mean_surface_energy_J_per_m2": 1.93, "work_function_eV": [4.69, 4.82], "mean_tensile_surface_stress_averaged_over_directions_N_per_m": 2.4, "outer_atoms_move_out_from_slab_middle_A": [{"Ge": -0.09}, {"Ge": -0.04}]}, "ground_state": {"method": "r²SCAN", "program": "dft", "energy_above_hull_meV_per_atom": 21, "magnetic_order": "none"}, "notes_on_the_results": {"notes": ["Another cut of this face gives 1.82 J/m², as the mean of its two sides."]}, "run_times": {"this_property": ["The learned potential PET-OMat, first guess at the structure, which DFT may not use (8 atoms): 14 s on 4 vCPUs (AMD EPYC).", "The learned potential PET-OMat, screening and relaxations of candidate slabs, 4 runs (at most 112 atoms): from 57 s (1 face) to 5.3 min (14 faces) on 16 vCPUs, summing to 8.8 min.", "r²SCAN relaxation in a fixed cell, 5 runs (cell with vacuum): from 32 s (24 atoms, 55 k-points, 4 steps) to 2.3 min (48 atoms, 42 k-points, 5 steps) on 16 vCPUs (AMD EPYC), summing to 7.0 min.", "r²SCAN single point, 10 runs: from 24 s (8 atoms, 1,904 k-points) to 2.7 min (48 atoms, 88 k-points, cell with vacuum) on 16 vCPUs, summing to 12 min.", "Together these used 7.3 vCPU-hours.", "These runs were for 5 cuts of its faces together."]}}